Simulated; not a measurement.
{"formula": "CrSb2", "space_group": "Pnnm", "property": "sound speeds, the Debye temperature, and rough estimates of the thermal conductivity", "method": {"name": "Christoffel's equation for sound, starting from the crystal as relaxed in LDA", "program": "dft", "run_in": "LDA", "by_quantity": ["Debye temperature, longitudinal speed of sound, transverse speed of sound: LDA, from the elastic constants"], "in_general": "The elastic constants, from strained cells in the ground state's own method, give the speeds and the Debye temperature. Cahill's model gives the conductivity of a glass, and Slack's formula a rough one for the crystal, with no scattering calculated and the anharmonicity guessed from Poisson's ratio. In our test on 51 measured crystals, with r²SCAN's elastic constants, Slack's was typically off by a factor of 2.6, either way. The ground state's own program gives the stresses. Our own scripts fit the elastic constants to them, and apply the published formulas."}, "structure": {"cell": {"a": 5.9, "b": 6.712, "c": 3.208}, "sites": [["Cr", "2a", 0, 0, 0], ["Sb", "4g", 0.1856, 0.3608, 0]], "relaxed_in": "LDA", "starting_structure": "a measured one from the Crystallography Open Database"}, "values": {"longitudinal_sound_speed_of_a_polycrystal_in_km/s": 4.63, "shear_sound_speed_of_a_polycrystal_in_km/s": 2.69, "Debye_mean_of_the_sound_speeds_in_km/s": 2.95, "highest_sound_speed_in_any_direction_in_km/s": 5.2, "lowest_sound_speed_in_any_direction_in_km/s": 2.09, "acoustic_impedance_of_a_polycrystal_in_MRayl": 35.7, "Debye_temperature_from_the_elastic_constants_in_K": 318, "least_lattice_thermal_conductivity_at_300_K_by_Cahill's_model_in_W/(m_K)": 0.68, "lattice_thermal_conductivity_at_300_K_by_Slack's_formula_in_W/(m_K)": null}, "notes_on_the_results": {"notes": ["Sound, from the elastic constants by the DFT code's LDA: in a polycrystal 4.63 km/s lengthwise and 2.69 in shear, from a bulk modulus of 91.0 GPa, a shear modulus of 55.8 GPa and a density of 7.73 g/cm³. Its acoustic impedance is 35.7 MRayl.", "The three waves' speeds in km/s are 4.67, 3.24 and 2.94 along a; 4.91, 3.24 and 2.09 along b; 4.36, 2.94 and 2.09 along c. Over all directions they range from 2.09 to 5.20.", "Debye temperature: 318 K, from a mean speed of 2.95 km/s, which is over the single crystal's directions and weights the slowest waves most.", "Cahill's model gives 0.68 W/(m K) at 300 K for the conductivity that its lattice would have as a glass, which is roughly the least that it could have.", "In LDA it is a metal, whose electrons carry and scatter heat, so Slack's estimate is left out."]}, "run_times": {"this_calculation": ["LDA relaxation in a fixed cell for the elastic constants, 9 runs (12 atoms, 504 k-points, spin-polarised): from 34 s (3 steps) to 2.4 min (5 steps) on 16 vCPUs, summing to 12 min."]}}